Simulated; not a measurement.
{"material": "perovskite BaZrO₃ with 2 Er for Zr and 1 O vacancy in 8 formula units, in the lowest arrangement found, stress-free", "wanted": "its permittivity, soft modes and gap, as a capacitor's dielectric", "series": ["perovskite BaMO₃ with 2 Er for M and 1 O vacancy in 8 formula units, in the lowest arrangement found, stress-free: M changes", "perovskite BaZrO₃ with 2 M for Zr and 1 O vacancy in 8 formula units, in the lowest arrangement found, stress-free: M changes", "perovskite AZrO₃ with 2 Er for Zr and 1 O vacancy in 8 formula units, in the lowest arrangement found, stress-free: A changes"], "method": "Plane-wave PAW DFT in VASP 6.6.1 (a patched build, r10), at 0 K and without spin, in a neutral periodic cell, Ba₈Zr₆Er₂O₂₃. It has a cutoff of 600 eV, mostly the GW potentials, a correction for Pulay stress, and 8 k-points, moved a quarter of a step off Γ. The 4f shell of Er is held in the core. The learned potential PET-MAD relaxed all 11 distinct arrangements of the added and missing atoms. It then searched for distortions from 188 shaken starts, and PBEsol relaxed its lowest 2 minima and went on from the lowest. The arrangements had two searches, of which the second and longer favoured symmetric ones, and replaced the first only if PBEsol put it 3 meV per formula unit lower. As the cell repeats, its added Er atoms form endless rows of sites under 4 Å apart. Each functional relaxed the atoms and the lattice itself, and went on downhill wherever a vibration at Γ was unstable, alone or with a strain, whose stiffness was taken from the learned potential. So only distortions with this cell's period were tried. Force constants are by central differences: along all 114 directions in PBEsol, and along the soft and polar ones (23 in r²SCAN+rVV10 and 26 in the LDA) in the others, with PBEsol's between the rest. Optical permittivities and Born charges are by perturbation theory, which VASP doesn't have for meta-GGAs. So each permittivity that is labelled r²SCAN+rVV10 has that functional's structure and forces, but PBEsol's optical part and Born charges on that structure. For fields of 1 MV/cm, the atoms are relaxed at fixed strain under the field's forces on their zero-field Born charges, with the symmetry that the field leaves. Gaps are on a finer mesh through Γ. A hybrid's is for the r²SCAN+rVV10 structure, as PBEsol's gap there plus the hybrid's change from it on a coarse mesh. The dielectric-dependent hybrid is PBE0 with its share of exact exchange set to 1 over PBEsol's mean optical permittivity there.", "definitions": "Permittivities are relative and at fixed strain, for one domain with classical ions at 0 K, and have no part from moving walls, hopping defects or carriers. a, b and c are the conventional axes of the ideal perovskite structure, as this cell deforms them. Where it shears them, values along a, b and c are along the three perpendicular directions that lie nearest to them. A mean is a third of the trace. A numerical range is for every force constant being 0.1 eV/Å² stiffer or softer, and a permittivity is given as over a value where a direction that carries a dipole is too flat to resolve. The permittivity between two fields is the change in electric displacement over the change in field, each applied to the relaxed cell. An axis's soft mode is the lowest transverse vibration that gives at least a tenth of the ions' permittivity along it, or else the one that gives most. Where several give about a tenth, a slight change in the forces can change which that is. A negative frequency is an imaginary one. A polar distortion is one that allows a polarisation which the ions on their ideal sites wouldn't, and may be only a dopant's off-centring. Shifts are from the nearest ideal sites, less the anions' mean shift. Their polarisation has no part from the electrons, and includes that of the atoms that move around a dopant or vacancy, which isn't ferroelectricity. Space groups hold within 0.012 Å, and coordinations are Hoppe's effective ones. A cell's framework is the bonds of the cations on Zr's sites, up to 1.3 times each one's mean length. The cell counts as its phase while it keeps most of the ideal framework's bonds, gains few others, and keeps roughly its shape, so it may be tilted, distorted, or rebuilt around a dopant.", "known_errors": ["Against measurements, where the first method is judged by marks that were set beforehand. In these checks alone, a cell with any polar distortion counts as having a 1/ε of 0, since none of the measured crystals is ferroelectric.", "1/ε of zirconates, hafnates, scandates and like perovskites at room temperature, in r²SCAN+rVV10, PBEsol and the LDA: 22 values are off by a mean 10%, 13% and 11%, or with signs −2.5%, −8% and −2.3% (mark 20%). That passes.", "1/ε between undoped oxides or their axes, in r²SCAN+rVV10, PBEsol and the LDA: 20 changes are off by 23%, 24% and 26% of their mean size (mark 50%); the sign is right in 20, 20 and 20 of 20 (mark 80%). That passes. Scored again afterwards, with each polar cell's own permittivity: 20 changes are off by 24%, 26% and 26% of their mean size; the sign is right in 20, 19 and 20 of 20.", "1/ε with doping or alloying, in rutile, perovskites and MgO, where Al in rutile has only a sign, in r²SCAN+rVV10, PBEsol and the LDA: 7 changes are off by 132%, 122% and 136% of their mean size (mark 50%); the sign is right in 8, 5 and 7 of 10 (mark 80%). That misses. Scored again afterwards, with each polar cell's own permittivity: 7 changes are off by 62%, 72% and 63% of their mean size; the sign is right in 8, 6 and 7 of 10.", "The permittivity in a field has no check against measurements for such oxides.", "Undoped oxides' soft modes at room temperature, in r²SCAN+rVV10, PBEsol and the LDA: 11 values are off by a mean 17%, 27% and 15%, or with signs −14%, −27% and −9% (mark 15%). That misses.", "Undoped oxides' lattice constants at room temperature, in r²SCAN+rVV10, PBEsol and the LDA: 12 values are off by a mean 0.2%, 0.3% and 1.2%, or with signs −0.2%, −0.3% and −1.2% (mark 0.5%). That passes.", "Undoped oxides' optical permittivity, which for the first method is PBEsol's on its structure, in r²SCAN+rVV10, PBEsol and the LDA: 7 values are off by a mean 15%, 16% and 15%, or with signs 15%, 16% and 15% (mark 10%). That misses.", "Undoped oxides' gaps, mostly optical ones, in HSE06, the dielectric-dependent hybrid, r²SCAN+rVV10, PBEsol and the LDA: 18 values are off by a mean 8%, 6%, 29%, 42% and 40%, or with signs −2.6%, 3.0%, −29%, −42% and −40% (mark 10%); 11 changes are off by 38%, 20%, 38%, 48% and 43% of their mean size (mark 50%); the sign is right in 10, 11, 10, 9 and 10 of 11 (mark 80%). That passes.", "A ferroelectric cell's permittivity is that of one frozen domain. So a dopant or strain that makes it more polar can lower it here, and yet raise it at room temperature, by bringing the Curie point nearer. No such permittivity has a check against measurements.", "A finer k-mesh moved a soft mode's force constant by up to 0.1 eV/Å² in rutile, anatase and SrTiO₃, which is about 3% of a permittivity of 100, and 30% of one of 1,000. Equivalent axes can differ by as much. Four cases were repeated whole on finer meshes, which moved their gaps by under 1%.", "In the first 63 repeats in Quantum ESPRESSO, with other potentials, PBEsol's 1/ε differed by a median 3%. Soft crystals differed more: KTaO₃'s permittivity was about 330 here and 2,500 there, and BaO's 109 and 75.", "A doped cell is one arrangement, and not an average over them. So the arrangement, and the cell's shape, can decide the sign of a change, and of a trend with the share.", "The learned potential slightly favours polar forms. Of the first 135 cells that were searched again from another seed, two ended lower, by 1 and 4 meV per formula unit. "], "doubts": ["Some of these results are doubtful; see the notes after them."], "static_permittivity_along_a_b_c": {"r²SCAN+rVV10": [43.3, 38.4, 37.3], "LDA": [42.9, 34.4, 36.2]}, "mean_static_permittivity": {"r²SCAN+rVV10": 39.7, "LDA": 37.8}, "optical_permittivity_along_a_b_c": {"LDA": [4.78, 4.79, 4.7]}, "its_share_of_the_ions'_permittivity": {"r²SCAN+rVV10": [0.14, 0.11, 0.12], "LDA": [0.11, 0.16, 0.2]}, "gap_eV": {"r²SCAN+rVV10": 2.88, "LDA": 2.62, "HSE06": 4.02, "dielectric-dependent hybrid": 4.4}, "dielectric-dependent_hybrid's_share_of_exact_exchange": 0.21, "space_group": {"r²SCAN+rVV10": "Pmm2, with a polar distortion", "PBEsol": "Pmm2, with a polar distortion", "LDA": "Pmm2, with a polar distortion"}, "a_b_c_A": {"r²SCAN+rVV10": [4.194, 4.234, 4.221], "LDA": [4.144, 4.191, 4.167]}, "angles_deg": {"r²SCAN+rVV10": [90.0, 90.0, 90.0], "LDA": [90.0, 90.0, 90.0]}, "volume_per_formula_unit_A3": {"r²SCAN+rVV10": 74.96, "LDA": 72.37}, "mean_polar_shift_of_Zr_along_a_b_c_A": {"r²SCAN+rVV10": [0.0, 0.0, 0.021], "LDA": [0.0, 0.0, 0.026]}, "polarisation_of_the_ions'_shifts_by_formal_charges_uC_per_cm2": {"r²SCAN+rVV10": 1.8, "LDA": 2.4}, "mean_angle_at_the_anions_that_join_octahedra_deg": {"r²SCAN+rVV10": 170.8, "LDA": 167.3}, "what_explains_them_in_r²SCAN+rVV10": {"by_element": {"Ba": {"mean_bond_A": 2.942, "shortest_bond_A": 2.763, "coordination": 10.8, "largest_shift_A": 0.11}, "Zr": {"mean_bond_A": 2.104, "shortest_bond_A": 2.074, "coordination": 6.0, "largest_shift_A": 0.04}, "Er": {"mean_bond_A": 2.14, "shortest_bond_A": 2.033, "coordination": 4.9, "largest_shift_A": 0.09}, "O": {"largest_shift_A": 0.41}}, "framework's_bonds": {"ideal": 46, "lost": 0, "new": 0}, "cations_on_the_sites_beside_each_anion_vacancy": ["Er Er"], "valence_edge": {"over_the_mean_potential_at_the_oxygen_cores_eV": 121.81, "elements'_shares": {"O": 0.89, "Er": 0.09}}, "conduction_edge": {"over_the_mean_potential_at_the_oxygen_cores_eV": 124.69, "elements'_shares": {"Er": 0.62, "O": 0.2, "Ba": 0.15}}}, "changes": {"from": "perovskite BaZrO₃, stress-free", "1000 over the mean static permittivity": {"r²SCAN+rVV10": 4.6, "LDA": 5.9, "methods_agree_on_the_sign": "yes"}, "the permittivity between fields of ±1 MV/cm along the most polarisable axis": {"r²SCAN+rVV10": -5.4, "LDA": -6.9, "methods_agree_on_the_sign": "yes"}, "the gap, in eV": {"r²SCAN+rVV10": -0.86, "LDA": -0.66, "HSE06": -0.73, "dielectric-dependent hybrid": -0.67, "methods_agree_on_the_sign": "yes"}}, "r²SCAN+rVV10_structure": {"cell_A": [[8.389, 0.0, 0.0], [0.0, 8.468, 0.0], [0.0, 0.0, 8.442]], "fractional_positions": {"Ba": "0.0000 0.9984 0.0059; 0.0000 0.9944 0.4954; 0.0000 0.5016 0.0059; 0.0000 0.5056 0.4954; 0.5000 0.9911 0.0086; 0.5000 0.9918 0.4963; 0.5000 0.5089 0.0086; 0.5000 0.5082 0.4963", "Zr": "0.2534 0.2500 0.2526; 0.2483 0.7500 0.2512; 0.2533 0.7500 0.7516; 0.7466 0.2500 0.2526; 0.7517 0.7500 0.2512; 0.7467 0.7500 0.7516", "Er": "0.2394 0.2500 0.7468; 0.7606 0.2500 0.7468", "O": "0.2375 0.2500 0.0058; 0.0000 0.2500 0.2778; 0.2461 0.9985 0.2525; 0.2986 0.2500 0.4953; 0.0000 0.2500 0.7092; 0.2738 0.9956 0.7539; 0.2618 0.7500 0.0030; 0.0000 0.7500 0.2350; 0.2461 0.5015 0.2525; 0.2327 0.7500 0.4997; 0.0000 0.7500 0.7648; 0.2738 0.5044 0.7539; 0.7625 0.2500 0.0058; 0.5000 0.2500 0.2195; 0.7539 0.9985 0.2525; 0.7014 0.2500 0.4953; 0.7262 0.9956 0.7539; 0.7382 0.7500 0.0030; 0.5000 0.7500 0.2595; 0.7539 0.5015 0.2525; 0.7673 0.7500 0.4997; 0.5000 0.7500 0.7343; 0.7262 0.5044 0.7539"}}, "notes_on_the_results": {"doubts": ["In r²SCAN+rVV10, PBEsol and the LDA the cell is polar, so its permittivity may be a frozen ferroelectric's, and far from that at room temperature."]}, "run_times": ["a search with the learned potential PET-MAD (39 atoms): 224 s on 16 vCPUs (Intel Xeon).", "a search with the learned potential PET-MAD (39 atoms): 327 s on 32 vCPUs (AMD EPYC).", "PBEsol relaxation in VASP, 5 runs (39 atoms): 378 to 1,258 s each on 32 vCPUs (AMD EPYC, Intel Xeon).", "PBEsol forces on displaced atoms in VASP, 9 runs (39 atoms): 967 to 2,005 s each on 32 vCPUs (AMD EPYC, Intel Xeon).", "r²SCAN+rVV10 relaxation in VASP, 2 runs (39 atoms): 1,262 to 1,882 s each on 32 vCPUs (AMD EPYC, Intel Xeon).", "PBEsol permittivity and Born charges by perturbation theory in VASP, 2 runs (39 atoms): 2,035 to 2,341 s each on 32 vCPUs (AMD EPYC).", "r²SCAN+rVV10 forces on displaced atoms in VASP, 4 runs (39 atoms): 1,345 to 1,912 s each on 32 vCPUs (AMD EPYC).", "r²SCAN+rVV10 relaxation under constant forces in VASP (39 atoms): 1,638 s on 32 vCPUs (Intel Xeon).", "r²SCAN+rVV10 levels on a fine mesh in VASP (39 atoms): 1,525 s on 32 vCPUs (AMD EPYC).", "PBEsol relaxation under constant forces in VASP (39 atoms): 477 s on 32 vCPUs (AMD EPYC).", "PBEsol levels on a fine mesh in VASP, 2 runs (39 atoms): 416 to 764 s each on 32 vCPUs (AMD EPYC, Intel Xeon).", "LDA relaxation in VASP (39 atoms): 421 s on 32 vCPUs (AMD EPYC).", "LDA forces on displaced atoms in VASP, 3 runs (39 atoms): 294 to 1,599 s each on 32 vCPUs (AMD EPYC).", "LDA permittivity and Born charges by perturbation theory in VASP (39 atoms): 1,629 s on 32 vCPUs (AMD EPYC).", "LDA relaxation under constant forces in VASP (39 atoms): 376 s on 32 vCPUs (AMD EPYC).", "LDA levels on a fine mesh in VASP (39 atoms): 623 s on 32 vCPUs (AMD EPYC).", "HSE06 single point in VASP (39 atoms): 1,405 s on 32 vCPUs (AMD EPYC).", "dielectric-dependent hybrid single point in VASP (39 atoms): 1,248 s on 32 vCPUs (AMD EPYC)."]}